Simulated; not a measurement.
{"formula": "InP", "space_group": "F-43m", "property": "a dopant's or impurity's charge states, levels and formation energy", "of": {"defect": "Mn on In's site"}, "series": ["Guests on In's site in InP (F-43m)", "Mn on In's site in different crystals"], "results": {"r²SCAN+rVV10": {"method": {"name": "r²SCAN+rVV10 supercell at one k-point, searched from several starting structures in PBEsol, corrected for its size, and set against HSE06's band edges, with the energies of the states that are stable or nearly so from a larger supercell of 128 atoms at four k-points", "program": "VASP 6.6.1 for the supercells and the alignment of the band edges, and our DFT code for the host's permittivities, gap in HSE06 and competing phases, with our own scripts for the search, the relaxations and the size correction", "known_error": "As it's run here, against 45 measured levels of 3d metals on a site (19 in Si or Ge), this method was 0.21 eV off on average, or 17% of the gap (101% at worst), and mostly too high, where guessing mid-gap is 24% off. Any that it didn't find in the gap (8) count as at its edge. That missed our pass mark, since it often mistook the change from one guest to another. As it's run here, 30 levels of 3d metals were 0.19 eV from measured ones on average, or 22% of their mean depth, and mostly too high. Any that it didn't find in the gap (1) count as at its edge. The tests of the method as it's run here weren't blind: the calculation, and our rules for which values count, were refined after results on those cases had been seen, though nothing was fitted to them. With earlier builds and no larger supercell, a blind test passed our mark on 28 levels of Ti to Cu, nearly all in tetrahedral semiconductors, whose depths were 0.18 eV from measured ones on average (21% of the mean depth), though both in gaps of over 3.5 eV were 0.8 eV too high. Formation energies were checked only for 8 interstitial 3d metals in Si, and were 0.43 eV (16%) from measured ones on average, and mostly too low.", "formation_energies": "They are VASP's, all shifted by under 0.01 eV, which is our DFT code's difference from it on single points at a charge of −1, each with its own elements. That is because VASP's PAW files here are lighter."}, "values": {"host_band_gap_in_HSE06_eV": 1.42, "stable_charges": [0, -1], "further_charges_may_be_stable": true, "transition_levels": [{"charges": "0/-1", "above_valence_band_eV": 0.26, "below_conduction_band_eV": 1.16}], "formation_energy_with_fermi_level_at_valence_band_top_eV": {"0": 1.41, "-1": 1.67}, "formation_energy_with_fermi_level_in_mid_gap_eV": 0.96, "growth_for_these_energies": {"favours_the_defect": "most", "chemical_potentials_from_elements_at_0_K_eV": {"Mn": -1.05, "In": -0.48}, "in_equilibrium_with": ["solid MnP from the Materials Project"]}, "unpaired_electrons": {"0": 4, "-1": 5}}, "bader_charges": {"method": "Bader's partition of r²SCAN+rVV10's density in our DFT code, on VASP's structures and spins, in units of e. They are usually much smaller than formal charges.", "by_the_cell's_charge": {"0": {"guest": 1.04, "atom_that_it_replaces": 0.97, "nearest_neighbours": [{"element": "P", "count": 4, "mean_charge": -0.99, "in_the_perfect_crystal": -0.97}]}, "−1": {"guest": 1.02, "atom_that_it_replaces": 0.97, "nearest_neighbours": [{"element": "P", "count": 4, "mean_charge": -1.04, "in_the_perfect_crystal": -0.97}]}}}, "second_code": {"method": "Our DFT code repeated the stable states in r²SCAN+rVV10 as single points on VASP's structures and spins, with its own PAW files and its own energies of the elements. It then searched each for a lower electronic state, with the spin free and the atoms held. The structures, the band edges, any change in a larger supercell and any hydrogen-like estimate are taken from the first calculation, so those aren't checked.", "levels_above_valence_band": {"(0/−1)": {"VASP_eV": 0.26, "dft_eV": 0.26, "difference_as_percent_of_the_gap": 0.0}}, "formation_energy_from_the_elements_in_mid_gap": {"VASP_eV": 0.39, "dft_eV": 0.39, "difference_as_percent": 0.3}, "search_by_charge": {"0": "It found no state more than 0.05 eV lower.", "−1": "It found no state more than 0.05 eV lower."}}}, "HSE06": {"method": {"name": "HSE06 supercell at one k-point, with the atoms relaxed from where r²SCAN+rVV10 left them after a search in PBEsol, and corrected for its size, with r²SCAN+rVV10's changes of energy in a larger supercell of 128 atoms at four k-points", "program": "Our DFT code, after the semilocal runs in VASP 6.6.1, with our own scripts for the search, the relaxations and the size correction", "known_error": "As it's run here, against 45 measured levels of 3d metals on a site (19 in Si or Ge), this method was 0.18 eV off on average, or 16% of the gap (101% at worst), where guessing mid-gap is 24% off. Any that it didn't find in the gap (7) count as at its edge. That missed our pass mark, since it often mistook the change from one guest to another. As it's run here, 30 levels of 3d metals were 0.18 eV from measured ones on average, or 21% of their mean depth. Any that it didn't find in the gap (5) count as at its edge. The tests of the method as it's run here weren't blind: the calculation, and our rules for which values count, were refined after results on those cases had been seen, though nothing was fitted to them."}, "values": {"host_band_gap_eV": 1.41, "stable_charges": [0, -1], "transition_levels": [{"charges": "0/-1", "above_valence_band_eV": 0.23, "below_conduction_band_eV": 1.19, "doubt": "Its hole may be widely spread, which in so small a cell makes it too deep"}]}}, "DD-RSH-CAM": {"method": {"name": "DD-RSH-CAM supercell at one k-point, with the atoms relaxed from where r²SCAN+rVV10 left them after a search in PBEsol, and corrected for its size, with r²SCAN+rVV10's changes of energy in a larger supercell of 128 atoms at four k-points", "program": "Our DFT code, after the semilocal runs in VASP 6.6.1, with our own scripts for the search, the relaxations and the size correction", "known_error": "As it's run here, against 42 measured levels of 3d metals on a site (19 in Si or Ge), this method was 0.23 eV off on average, or 19% of the gap (89% at worst), where guessing mid-gap is 24% off. Any that it didn't find in the gap (7) count as at its edge. That missed our pass mark, since it often mistook the change from one guest to another. It gave no value for 3 more. As it's run here, 27 levels of 3d metals were 0.44 eV from measured ones on average, or 51% of their mean depth. We count that as a miss. Any that it didn't find in the gap (7) count as at its edge. It gave no value for 3 more, which may be the harder ones. The tests of the method as it's run here weren't blind: the calculation, and our rules for which values count, were refined after results on those cases had been seen, though nothing was fitted to them."}, "values": {"host_band_gap_eV": 1.45, "stable_charges": [0, -1], "transition_levels": [{"charges": "0/-1", "above_valence_band_eV": 0.25, "below_conduction_band_eV": 1.21, "doubt": "Its hole may be widely spread, which in so small a cell makes it too deep"}]}}}, "formation_energy_from_the_elements_in_mid_gap": {"about": "The guest comes from its element at 0 K, and any atom that it replaces returns to its own, so no compound limits their chemical potentials. The Fermi level is in the middle of HSE06's gap, and each method has its own lowest charge there. The elements have r²SCAN's structures and magnetic orders in each method, but for weak moments and moves worth under 0.05 eV, and any change that r²SCAN found in a larger supercell is added in each. Unless it's noted otherwise, the r²SCAN and rev-vdW-DF2 values are VASP's, shifted by our DFT code's difference from it on single points in r²SCAN. The HSE06 value comes from the same code and supercells as its levels, with no dispersion forces. The rev-vdW-DF2 value comes from single points in VASP on r²SCAN's structures and spins, at each charge within 0.5 eV of the lowest in r²SCAN. HSE06's and rev-vdW-DF2's formation energies haven't been checked against measurements. HSE06's value rests on elemental Mn, and a hybrid is poorly suited to a magnetic metal.", "r²SCAN+rVV10": {"program": "VASP, shifted towards our DFT code", "charge": -1, "energy_eV": 0.39}, "HSE06": {"program": "our DFT code", "charge": -1, "energy_eV": -0.25, "by_charge_with_fermi_level_at_valence_band_top_eV": {"0": 0.23, "−1": 0.46}}, "rev-vdW-DF2": {"program": "VASP, shifted towards our DFT code", "charge": -1, "energy_eV": 0.7}, "agreement": {"on_the_sign": "they disagree", "spread_eV": 0.95, "spread_as_percent_of_the_mean_size": 213}}, "explaining_quantities": {"about": "These are for the first supercell, and the charges that came out stable, except those whose energy is only an estimate. Each functional relaxes from the last one's structure, and stops once it's predicted to gain under 8 meV more (16 in r²SCAN, after its first step), so distances may be a few hundredths of an Å off its own minimum, or still the last one's. One k-point can split bonds that should be equal, by as much as 6% for a soft centre in a narrow gap, and so a splitting of that size doesn't show a real distortion. A guest's move off its site may be false too. Orbitals are Kohn–Sham ones at the supercell's one k-point, which misses the band edges, and count from that functional's own valence-band top with no correction for the cell's charge, so they aren't transition levels. The nearest atoms needn't all be bonded.", "host_band_edges_on_r²SCAN+rVV10's_structure_with_the_mean_potentials_aligned": {"r²SCAN+rVV10": {"valence_band_top_eV": 0.0, "conduction_band_bottom_eV": 1.06}, "HSE06": {"valence_band_top_eV": -0.24, "conduction_band_bottom_eV": 1.18}}, "host_static_permittivity_in_r²SCAN_principal_values": [12.5, 12.5, 12.5], "r²SCAN+rVV10": {"moments_and_shares": "within VASP's atomic spheres", "nearest_atoms_of_the_replaced_atom_Å": {"P": [2.54, 2.55, 2.55, 2.55]}, "by_charge": {"0": {"nearest_atoms_Å": {"P": [2.43, 2.43, 2.43, 2.43]}, "guest_off_its_site_Å": 0.04, "largest_move_of_a_host_atom_Å": 0.15, "the_cell's_moment_μB": 4, "moment_on_the_guest_μB": 4.03, "highest_filled_orbital": {"eV": -0.13, "percent_on_the_guest": 26}, "lowest_empty_orbital": {"eV": 0.26, "percent_on_the_guest": 21}}, "-1": {"nearest_atoms_Å": {"P": [2.43, 2.43, 2.43, 2.43]}, "guest_off_its_site_Å": 0.06, "largest_move_of_a_host_atom_Å": 0.16, "the_cell's_moment_μB": 5, "moment_on_the_guest_μB": 4.18, "highest_filled_orbital": {"eV": 0.25, "percent_on_the_guest": 24}, "lowest_empty_orbital": {"eV": 2.07, "percent_on_the_guest": 25}}}}, "HSE06": {"moments_and_shares": "Hirshfeld's and Voronoi's, in our DFT code", "nearest_atoms_of_the_replaced_atom_Å": {"P": [2.54, 2.55, 2.55, 2.55]}, "by_charge": {"0": {"nearest_atoms_Å": {"P": [2.45, 2.45, 2.46, 2.46]}, "guest_off_its_site_Å": 0.03, "largest_move_of_a_host_atom_Å": 0.12, "the_cell's_moment_μB": 4, "moment_on_the_guest_μB": 4.35, "highest_filled_orbital": {"eV": -0.19, "percent_on_the_guest": 1}, "lowest_empty_orbital": {"eV": 0.39, "percent_on_the_guest": 11}}, "-1": {"nearest_atoms_Å": {"P": [2.46, 2.46, 2.47, 2.47]}, "guest_off_its_site_Å": 0.05, "largest_move_of_a_host_atom_Å": 0.12, "the_cell's_moment_μB": 5, "moment_on_the_guest_μB": 4.49, "highest_filled_orbital": {"eV": 0.08, "percent_on_the_guest": 8}, "lowest_empty_orbital": {"eV": 2.59, "percent_on_the_guest": 3}}}}, "DD-RSH-CAM": {"moments_and_shares": "Hirshfeld's and Voronoi's, in our DFT code", "nearest_atoms_of_the_replaced_atom_Å": {"P": [2.54, 2.55, 2.55, 2.55]}, "by_charge": {"0": {"nearest_atoms_Å": {"P": [2.48, 2.48, 2.49, 2.49]}, "guest_off_its_site_Å": 0.04, "largest_move_of_a_host_atom_Å": 0.09, "the_cell's_moment_μB": 4, "moment_on_the_guest_μB": 4.6, "highest_filled_orbital": {"eV": -0.17, "percent_on_the_guest": 1}, "lowest_empty_orbital": {"eV": 0.46, "percent_on_the_guest": 5}}, "-1": {"nearest_atoms_Å": {"P": [2.49, 2.49, 2.49, 2.49]}, "guest_off_its_site_Å": 0.05, "largest_move_of_a_host_atom_Å": 0.09, "the_cell's_moment_μB": 5, "moment_on_the_guest_μB": 4.66, "highest_filled_orbital": {"eV": 0.03, "percent_on_the_guest": 4}, "lowest_empty_orbital": {"percent_on_the_guest": 1}}}}}, "structure": {"host": {"relaxed_in": "r²SCAN+rVV10", "relaxed_by": "our DFT code", "cell": {"a": 5.886}, "sites": [["In", "4a", 0, 0, 0], ["P", "4c", 0.25, 0.25, 0.25]], "starting_structure": "a measured one from the Crystallography Open Database"}, "defect_in_r²SCAN+rVV10": {"supercell_vectors_Å": [[-8.829, 0.0, 8.829], [0.0, 8.829, 8.829], [-8.829, 8.829, 0.0]], "the_16_nearest_atoms_from_the_guest_by_charge_Å": {"0": [["P", 1.38, 1.44, 1.38], ["P", -1.39, 1.43, -1.39], ["P", 1.39, -1.41, -1.41], ["P", -1.4, -1.41, 1.39], ["In", 2.92, -2.89, -0.01], ["In", -2.91, 0.05, 2.9], ["In", 2.9, 0.05, -2.91], ["In", 2.9, 0.08, 2.91], ["In", -0.01, -2.89, 2.92], ["In", -2.93, -2.89, 0.0], ["In", 0.0, -2.89, -2.94], ["In", -2.91, 0.08, -2.92], ["In", 2.9, 2.97, 0.02], ["In", 0.02, 2.97, 2.91], ["In", -2.91, 2.97, -0.03], ["In", -0.03, 2.97, -2.91]], "-1": [["P", 1.42, -1.36, -1.42], ["P", -1.43, -1.36, 1.42], ["P", -1.38, 1.44, -1.38], ["P", 1.38, 1.45, 1.38], ["In", -0.04, -2.86, 2.92], ["In", 2.92, -2.86, -0.03], ["In", 0.03, -2.86, -2.93], ["In", -2.93, -2.86, 0.02], ["In", 2.9, 0.1, 2.9], ["In", -2.91, 0.09, -2.91], ["In", -2.93, 0.04, 2.92], ["In", 2.92, 0.04, -2.93], ["In", 0.02, 2.97, 2.9], ["In", 2.9, 2.97, 0.01], ["In", -0.02, 2.97, -2.91], ["In", -2.91, 2.97, -0.02]]}}}, "notes": {"on all the methods": ["Charges from +4 to −4 were calculated, in a supercell of 54 atoms whose images lie 12.5 Å apart. There, at one mean-value k-point, away from Γ, VASP relaxed 70 defect structures with PBEsol, and then, with r²SCAN+rVV10, the best at each charge that the defect held. A relaxation stops, often at its first step in the second functional, once it is predicted to gain under 4 meV more in the first or 8 meV in the second (16 after its first step), and that gain is counted. One that runs out of steps may have up to 50 meV left. The size correction (after Kumagai and Oba) uses a static permittivity of 12.5. Of the structures in PBEsol, 20 began from random distortions, at charges of +1, 0 and −1. Where PBEsol left other forms near the best there, the lowest few were relaxed in r²SCAN+rVV10 too. That stage found no clearly lower state that is counted.", "Only the nearest neighbours are listed, so longer bonds may be left out.", "Every value leaves out spin–orbit coupling, which in r²SCAN+rVV10 narrows the host's gap by 0.03 eV (3%).", "The host was relaxed with its symmetry kept. On a coarser k-mesh that both codes took, VASP's gap with the supercell's PAW files differs from our DFT code's in HSE06 by −0.004 eV (−0.2%), and in DD-RSH-CAM by −0.016 eV (−1.1%).", "DD-RSH-CAM's share of exact exchange comes from the electronic permittivity in r²SCAN, and wasn't made self-consistent. Fitted to the screening in the random-phase approximation on r²SCAN's bands, its inverse range is 1.20 Å⁻¹.", "The search can still miss a lower structure. In 91 settled defects of a random sample, twelve further random starting structures at each charge that they held lowered the least energy at some Fermi level by over 0.1 eV in 11, in r²SCAN's first supercell. The median of those falls was 0.4 eV (17% of the gap), and the largest 1.9 eV. Counting unstable charges too, 27 of 424 states fell by over 0.1 eV. This record's values include no such further random structures.", "To scale any error here, 0.1 eV is 7.1% of this crystal's gap in HSE06. The tests and other runs of ours that the methods' notes cite mostly used earlier builds of the programs."], "on r²SCAN+rVV10": ["Aligned by the mean electrostatic potential, HSE06's valence-band top lies 0.24 eV below r²SCAN+rVV10's, and its conduction-band bottom 0.12 eV above r²SCAN+rVV10's, whose gap is 1.06 eV with the supercell's settings. Unless it is said below, a deep level stays put while those edges move, so its depth changes by that edge's shift.", "With r²SCAN+rVV10, VASP also relaxed the states that are stable or nearly so in a larger supercell, of 128 atoms whose images lie 16.6 Å apart, and corrected them likewise. That changed their energies by +0.08 eV at 0 and 0.00 eV at −1. In that cell they and the perfect crystal were last relaxed with four k-points in place of one, which by itself changed their energies by up to 0.01 eV, except that a state with a trapped or a widely spread carrier kept one, and takes that change from a state without it. The results include those changes, while the structures and the relaxation that follows a capture are the first cell's. Any other charge takes the change of the nearest one that was repeated. Counting from the valence-band top, the first cell alone gave (0/−1) at 0.33 eV.", "At a charge of 0 the hole has a wide orbital made of the band's own states, so that hole's energy is counted from the valence-band top, and moves with it from r²SCAN to HSE06.", "At a charge of 0, with four unpaired electrons and 89% of the atoms' spin on one Mn, it has 4 P at 2.43 Å, where In had 4 P at 2.55 Å. At a charge of −1, with five unpaired electrons and 94% of the atoms' spin on one Mn, it has 4 P at 2.43 Å, where In had 4 P at 2.55 Å.", "The following capture's numbers are only for information, and aren't settled, since a carrier has a wide orbital, which so small a cell confines. At a charge of 0 the defect can capture an electron from the conduction-band bottom, which frees 1.16 eV. The atoms then move, by 1.2 amu^½ Å in mass-weighted distance, and give 0.09 eV to phonons, so the emission peaks at 1.07 eV. Of that relaxation, 0.04 eV is the correction for the cell's size, mostly for the ions' polarisation beyond it. The motion and its forces are only those within the cell. They relax too little within the cell for the phonons' energy to be told from noise, but by a classical estimate the band is 0.16 eV wide at half its height at 300 K. As it came, that energy is 31 meV, for a Huang–Rhys factor of 3.0, which is only for information. The two states' parabolas cross 3.2 eV up, which is the classical barrier to capture without light. Any error in HSE06's gap passes into these energies.", "Where Mn has a partly filled d or f shell, its levels are less sure, since r²SCAN misplaces such a shell. At a charge of +2 a state with four unpaired electrons lay lowest in PBEsol, but had some of its charge in a band. So the one that was kept, with two unpaired electrons, may be an excited state, and that charge more stable than it seems.", "These further numbers aren't settled. A state at a charge of +1 isn't counted, since a carrier is too loosely held for this method to be trusted on its energy. If it is counted, then by r²SCAN+rVV10's own states, at +4, +2, +1, 0, −1, −2, −3 and −4, (+1/0) lies 0.05 eV above the valence-band top. A carrier in a wide orbital is counted from its band edge there, and moves with it from r²SCAN to HSE06. The energy of so spread a hole depends on the cell. At its one k-point, the perfect crystal's highest filled level lies 0.09 eV below the valence-band top.", "With the Fermi level at the valence-band top, the formation energy is 2.02 eV at a charge of +2, 4.31 eV at −2, 7.19 eV at −3 and 10.43 eV at −4. By these runs those charges are never stable, and in a larger cell the defect may not keep them.", "No formation energy is given at a charge of +4, where the spin that lay lowest in PBEsol had some of its charge in a band, so that the one that was kept may be an excited state.", "The chemical potentials rest on energies at 0 K in r²SCAN+rVV10, by our DFT code, of the elements, the host and any competing phases, each relaxed within its symmetry and searched for lower magnetic states in small cells. Those phases were picked from lists of known and predicted crystals by earlier calculations and learned potentials' estimates, so one may have been missed. Unmeasured cells that seem to be only the host with a little of the guest weren't counted.", "The formation energy depends only on the difference between the two chemical potentials, and other pairs may give the same."], "on HSE06": ["Our DFT code then relaxed the perfect cell and ten of the defect's structures in HSE06, on the same lattice but without dispersion forces. The perfect cell's atoms hardly moved. The valence-band top is the perfect cell's highest level, moved by HSE06's step from its k-point to the true top, and the gap of 1.4 eV is HSE06's by our DFT code.", "A carrier is widely spread in the hybrid. In so small a cell such a hole's exchange with itself and the size correction tend to make its level too deep, and it may really be shallow.", "At each structure's end our DFT code searched for a lower electronic state, with the net spin free. The atoms were held in that search, so it can miss a state that is lower only once they have moved. For the states that count it found none more than 0.03 eV lower.", "With r²SCAN+rVV10, VASP also relaxed the states that are stable or nearly so in a larger supercell, of 128 atoms whose images lie 16.6 Å apart, and corrected them likewise. That changed their energies by +0.08 eV at 0 and 0.00 eV at −1. In that cell they and the perfect crystal were last relaxed with four k-points in place of one, which by itself changed their energies by up to 0.01 eV, except that a state with a trapped or a widely spread carrier kept one, and takes that change from a state without it. HSE06 wasn't run in that cell, and its energies at those charges are given the same changes. Any other charge takes the change of the nearest one that was repeated.", "As the Fermi level rises through the gap, the defect's charge goes from 0 to −1. (0/−1) lies 0.23 eV above the valence-band top and 1.19 eV below the conduction-band bottom. No positive state was found to be stable in the gap.", "Counting from the valence-band top, the study from r²SCAN+rVV10's energies, in the same gap, has (0/−1) at 0.26 eV.", "At a charge of 0, with four unpaired electrons and 87% of the atoms' spin on one Mn, it has 4 P at 2.46 Å, where In had 4 P at 2.55 Å. At a charge of −1, with five unpaired electrons and 90% of the atoms' spin on one Mn, it has 4 P at 2.47 Å, where In had 4 P at 2.55 Å.", "In HSE06 some of the charge is in a band at a charge of +4, +2, −2, −3 and −4, so those are left out.", "The defect's own relaxation in HSE06 gained 0.03 eV at 0 and 0.05 eV at −1. At a charge of 0 a carrier has a wide orbital, which in so small a cell gains up to 0.10 eV too much by exchange with itself, so it may be bound that much less.", "The following capture's numbers are only for information, and aren't settled, since a carrier has a wide orbital, which so small a cell confines. At a charge of 0 the defect can capture an electron from the conduction-band bottom, which frees 1.19 eV. The atoms then move, by 1.3 amu^½ Å in mass-weighted distance, and give 0.11 eV to phonons, so the emission peaks at 1.08 eV. Of that relaxation, 0.04 eV is the correction for the cell's size, mostly for the ions' polarisation beyond it. The motion and its forces are only those within the cell. They relax too little within the cell for the phonons' energy to be told from noise, but by a classical estimate the band is 0.18 eV wide at half its height at 300 K. As it came, that energy is 30 meV, for a Huang–Rhys factor of 3.6, which is only for information. The two states' parabolas cross 2.7 eV up, which is the classical barrier to capture without light. Any error in HSE06's gap passes into these energies.", "Where Mn has a partly filled d or f shell, its levels are less sure, since its starting structures and spins come from semilocal functionals, and a hybrid too can misplace such a shell.", "These further numbers aren't settled. A state at a charge of +1 isn't counted, since a carrier is held only weakly or loosely, and a distortion that wasn't calculated might trap it. If it is counted, then by HSE06's own states, at +4, +2, +1, 0, −1, −2, −3 and −4, the uncounted state at a charge of +1 misses being stable by 0.20 eV. The energy of so spread a hole depends on the cell. At its one k-point, the perfect crystal's highest filled level lies 0.14 eV below the valence-band top, and the hole gains up to 0.10 eV by exchange with itself."], "on DD-RSH-CAM": ["Our DFT code then relaxed the perfect cell and ten of the defect's structures in DD-RSH-CAM, on the same lattice but without dispersion forces. The perfect cell's atoms hardly moved. The valence-band top is the perfect cell's highest level, moved by DD-RSH-CAM's step from its k-point to the true top, and the gap of 1.5 eV is DD-RSH-CAM's by our DFT code. DD-RSH-CAM's share of exact exchange falls from 100% at short range to 10% at long range, which is the inverse of the crystal's electronic permittivity, and is half way between at 0.4 Å.", "A carrier is widely spread in the hybrid. In so small a cell such a hole's exchange with itself and the size correction tend to make its level too deep, and it may really be shallow.", "At each structure's end our DFT code searched for a lower electronic state, with the net spin free. The atoms were held in that search, so it can miss a state that is lower only once they have moved. At a charge of +2 it found a state 0.22 eV lower, with a net moment of 4.0 μB, which isn't counted, since a carrier is in a band or a wide orbital there, which gains too much by exchange with itself in so small a cell.", "With r²SCAN+rVV10, VASP also relaxed the states that are stable or nearly so in a larger supercell, of 128 atoms whose images lie 16.6 Å apart, and corrected them likewise. That changed their energies by +0.08 eV at 0 and 0.00 eV at −1. In that cell they and the perfect crystal were last relaxed with four k-points in place of one, which by itself changed their energies by up to 0.01 eV, except that a state with a trapped or a widely spread carrier kept one, and takes that change from a state without it. DD-RSH-CAM wasn't run in that cell, and its energies at those charges are given the same changes. Any other charge takes the change of the nearest one that was repeated.", "As the Fermi level rises through the gap, the defect's charge goes from 0 to −1. (0/−1) lies 0.25 eV above the valence-band top and 1.21 eV below the conduction-band bottom. No positive state was found to be stable in the gap (though the crossing (+2/0) lies only 0.34 eV inside the valence band).", "Counting from the valence-band top, the study from r²SCAN+rVV10's energies, in HSE06's gap of 1.4 eV, has (0/−1) at 0.26 eV. That puts (0/−1) 1.16 eV below HSE06's conduction-band bottom.", "At a charge of 0, with four unpaired electrons and 86% of the atoms' spin on one Mn, it has 4 P at 2.49 Å, where In had 4 P at 2.55 Å. At a charge of −1, with five unpaired electrons and 93% of the atoms' spin on one Mn, it has 4 P at 2.49 Å, where In had 4 P at 2.55 Å.", "In DD-RSH-CAM some of the charge is in a band at a charge of +4, −2, −3 and −4, so those are left out.", "The defect's own relaxation in DD-RSH-CAM gained 0.46 eV at +2, 0.10 eV at 0 and 0.11 eV at −1. At a charge of 0 a carrier has a wide orbital, which in so small a cell gains up to 0.17 eV too much by exchange with itself, so it may be bound that much less.", "The following capture's numbers are only for information, and aren't settled, since a carrier has a wide orbital, which so small a cell confines. At a charge of 0 the defect can capture an electron from the conduction-band bottom, which frees 1.21 eV. The atoms then move, by 1.1 amu^½ Å in mass-weighted distance, and give 0.09 eV to phonons, so the emission peaks at 1.12 eV. Of that relaxation, 0.04 eV is the correction for the cell's size, mostly for the ions' polarisation beyond it. The motion and its forces are only those within the cell. They relax too little within the cell for the phonons' energy to be told from noise, but by a classical estimate the band is 0.16 eV wide at half its height at 300 K. As it came, that energy is 31 meV, for a Huang–Rhys factor of 2.8, which is only for information. The two states' parabolas cross 3.7 eV up, which is the classical barrier to capture without light. Any error in DD-RSH-CAM's gap passes into these energies.", "Where Mn has a partly filled d or f shell, its levels are less sure, since its starting structures and spins come from semilocal functionals, and a hybrid too can misplace such a shell.", "These further numbers aren't settled. A state at a charge of +1 isn't counted, since a carrier is held only weakly or loosely, and a distortion that wasn't calculated might trap it. If it is counted, then by DD-RSH-CAM's own states, at +4, +2, +1, 0, −1, −2, −3 and −4, the uncounted state at a charge of +1 misses being stable by 0.18 eV. The energy of so spread a hole depends on the cell. At its one k-point, the perfect crystal's highest filled level lies 0.14 eV below the valence-band top, and the hole gains up to 0.17 eV by exchange with itself."]}, "run_times": ["HSE06 single point, with a search for lower states, in our DFT code (54 atoms): 11 s on one H100.", "HSE06 relaxation, with a search for lower states, in our DFT code, 9 runs (54 atoms): 14 to 30 s each on one H200.", "HSE06 band edges of the host in our DFT code (2 atoms): 5 s on 16 vCPUs (AMD EPYC).", "HSE06 relaxation, with a search for lower states, in our DFT code, 2 runs (54 atoms): 22 to 37 s each on one H100.", "DD-RSH-CAM single point, with a search for lower states, in our DFT code, 2 runs (54 atoms): 20 to 24 s each on one H200.", "DD-RSH-CAM relaxation, with a search for lower states, in our DFT code, 11 runs (54 atoms): 10 to 58 s each on one H200.", "DD-RSH-CAM band edges of the host in our DFT code (2 atoms): 7 s on 16 vCPUs (AMD EPYC).", "HSE06 single point, with a search for lower states, in our DFT code (54 atoms): 21 s on one H200.", "HSE06 single point of a reference in our DFT code, 2 runs (1 to 29 atoms): 24 to 716 s each on 8 vCPUs (AMD EPYC).", "r²SCAN+rVV10 single point, with a search for lower states, in our DFT code, 3 runs (54 atoms): 33 to 153 s each on 8 vCPUs (AMD EPYC, Intel Xeon).", "r²SCAN+rVV10 single point of a reference in our DFT code, 2 runs (1 to 29 atoms): 4 to 79 s each on 8 vCPUs (AMD EPYC)."]}